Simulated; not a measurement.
{"material": "amorphous Hf₀.₈Dy₀.₂O₁.₉ on 4H-SiC", "family": "amorphous insulators on GaN and silicon carbide", "design": {"channel": "4H-SiC", "host": "Hf", "guest": "Dy", "share": 0.2, "nitrogen": 0}, "what": "one cell of amorphous Hf₀.₈Dy₀.₂O₁.₉", "formula": "Dy6Hf24O57", "method": "Quenched from the melt with the learned potential PET-MAD, which also gave the vibrations, and relaxed with its cell in r²SCAN (our DFT code). The gap with vibrations is from one snapshot, so its difference from the gap at rest is noisy. A gap is at Γ. It passes over one filled level for every 20 anions, and up to as many empty ones that are spread over fewer than ten atoms. The optical permittivity is from r²SCAN in VASP.", "check_against_measurements": {"summary": "Barriers for holes were compared with 18 photoemission values from three groups, mostly of simple oxides on GaN. A change of insulator within one group's values was 0.63 eV off, against 1.03 eV for predicting no change, but among the metal oxides alone it was hardly better than predicting no change. Barriers for electrons failed the same check (1.6 eV off, no better than no change), and oxynitrides, the interface's own dipole and the other properties are unchecked.", "properties": {"barrier for holes": {"bar": "missed, with an error in a change of 0.63 eV, where 0.5 was allowed and predicting no change gives 1.03", "least_change_taken_as_resolved": "0.65 eV"}}, "failed": {"barrier for electrons": "an error in a change of 1.63 eV, against a bar of 0.50 and 1.60 for predicting no change"}}, "known_limit": "Against 12 measured cases on GaN and SiC, ten of this method's conduction edges were within about 0.8 eV, as often high as low. MgO's was about 3 eV too low, and that of an oxide of Al and Ti 1.5 eV too high. So a change in the barrier for electrons between insulators was no better than predicting none. Where our DFT code holds a lanthanide's 4f shell in the core, it uses pslibrary's PAW files with an added f projector. That projector was set by agreement with VASP, so a repeat in VASP isn't wholly independent.", "caveats": ["The learned potential treated Dy as Y. DFT has Dy with its 4f shell in the core, so the edges leave out any 4f levels.", "By our own rule, a cell is partly crystallised if its cations' strongest Bragg peak is over half a perfect crystal's. Glassy ones have 0.15 to 0.4 of it, and some lie between.", "The hybrid's gaps of these glasses can miss those of real films by about 2 eV either way. Silica's is 9.9 eV against a measured 8.9 (Afanas'ev and Stesmans, 2000), and MgO's barriers on GaN are 2.3 eV for holes and 0.1 for electrons, against a measured 1.2 and 2.8 (Supardan and colleagues, 2019)."], "quench_ps": 14.1, "partly_crystallised": false, "density_g_cm3": 8.919, "optical_permittivity_zz": 4.07, "gap_ev": {"r2scan": 4.674, "hse06": 5.765, "dielectric_dependent_pbe0": 6.484, "dielectric_dependent_pbe0_with_vibrations": 6.284}, "cations": {"Dy": {"anions_around": 7.0, "median_bond_angstrom": 2.311}, "Hf": {"anions_around": 6.417, "median_bond_angstrom": 2.114}}, "largest_force_left_ev_angstrom": 0.02, "structure_from_learned_potential": {"lattice_angstrom": [[10.456, 0.0, 0.0], [0.0, 10.456, 0.0], [0.0, 0.0, 10.456]], "sites_fractional": [["O", 0.9375, 0.6149, 0.8663], ["O", 0.0754, 0.6456, 0.0619], ["Hf", 0.913, 0.5248, 0.0406], ["Dy", 0.8556, 0.4791, 0.7346], ["O", 0.5539, 0.7406, 0.5128], ["Hf", 0.4104, 0.2577, 0.6164], ["Hf", 0.712, 0.8055, 0.6017], ["O", 0.531, 0.1044, 0.6885], ["O", 0.9344, 0.4275, 0.2127], ["O", 0.5686, 0.1822, 0.9397], ["O", 0.5163, 0.4186, 0.1041], ["O", 0.5137, 0.8371, 0.7443], ["O", 0.9811, 0.5661, 0.573], ["O", 0.8311, 0.1493, 0.7079], ["O", 0.083, 0.9034, 0.9036], ["Dy", 0.1117, 0.3088, 0.1826], ["O", 0.4735, 0.5372, 0.357], ["O", 0.7619, 0.4332, 0.9331], ["Hf", 0.3841, 0.6736, 0.7492], ["Hf", 0.4195, 0.3451, 0.3085], ["Hf", 0.053, 0.0032, 0.0687], ["Dy", 0.6013, 0.5054, 0.5375], ["O", 0.0048, 0.8178, 0.7017], ["Hf", 0.3736, 0.6975, 0.4293], ["O", 0.729, 0.628, 0.6603], ["O", 0.2738, 0.4502, 0.1984], ["O", 0.3965, 0.9812, 0.9306], ["O", 0.8349, 0.1445, 0.4552], ["Hf", 0.4433, 0.9428, 0.5869], ["Hf", 0.5773, 0.9971, 0.8595], ["O", 0.3278, 0.0953, 0.5543], ["Hf", 0.3853, 0.8362, 0.0705], ["O", 0.5917, 0.345, 0.7124], ["O", 0.6308, 0.8131, 0.249], ["Hf", 0.1817, 0.4658, 0.583], ["Hf", 0.7696, 0.8608, 0.118], ["Hf", 0.9809, 0.2183, 0.587], ["O", 0.3064, 0.7216, 0.2454], ["Hf", 0.5831, 0.3738, 0.907], ["O", 0.8094, 0.3617, 0.5583], ["O", 0.6243, 0.998, 0.499], ["O", 0.2737, 0.3377, 0.716], ["O", 0.1598, 0.1561, 0.016], ["Hf", 0.5763, 0.0016, 0.3038], ["Hf", 0.91, 0.4811, 0.4005], ["O", 0.7303, 0.5294, 0.3757], ["O", 0.0623, 0.0749, 0.495], ["O", 0.1079, 0.8664, 0.3862], ["O", 0.2903, 0.7063, 0.9301], ["O", 0.6197, 0.8901, 0.0061], ["Dy", 0.6222, 0.6028, 0.2117], ["O", 0.4061, 0.9063, 0.4017], ["Hf", 0.0967, 0.7165, 0.8653], ["Hf", 0.0421, 0.7435, 0.526], ["O", 0.958, 0.87, 0.19], ["O", 0.794, 0.666, 0.1019], ["O", 0.1962, 0.6233, 0.4612], ["O", 0.0442, 0.3844, 0.9831], ["O", 0.4697, 0.5295, 0.8609], ["O", 0.53, 0.1883, 0.2551], ["O", 0.8733, 0.996, 0.9781], ["Hf", 0.9326, 0.9846, 0.7917], ["O", 0.2855, 0.2093, 0.2517], ["O", 0.8657, 0.8449, 0.4875], ["O", 0.9818, 0.6512, 0.3434], ["O", 0.4279, 0.9828, 0.1808], ["Hf", 0.9272, 0.9983, 0.3642], ["Dy", 0.3929, 0.1569, 0.0645], ["Dy", 0.2344, 0.0408, 0.3676], ["O", 0.0652, 0.1296, 0.76], ["O", 0.1905, 0.6081, 0.7321], ["O", 0.0403, 0.3699, 0.7101], ["O", 0.0571, 0.3529, 0.4546], ["O", 0.3971, 0.5539, 0.6003], ["O", 0.0407, 0.1058, 0.2412], ["O", 0.3109, 0.3507, 0.4726], ["Hf", 0.357, 0.5202, 0.0391], ["Hf", 0.6927, 0.1885, 0.578], ["O", 0.747, 0.92, 0.7535], ["Hf", 0.1491, 0.282, 0.8601], ["O", 0.4777, 0.6687, 0.0787], ["Hf", 0.114, 0.7381, 0.2297], ["O", 0.5489, 0.2953, 0.4785], ["O", 0.3181, 0.3399, 0.9585], ["O", 0.7637, 0.0138, 0.2462], ["O", 0.3095, 0.8007, 0.6061], ["O", 0.1991, 0.8953, 0.128]]}, "structure_after_r2scan": {"lattice_angstrom": [[10.656, 0.047, 0.021], [0.047, 10.162, 0.153], [0.021, 0.153, 10.612]], "sites_fractional": [["O", 0.9404, 0.6128, 0.8658], ["O", 0.0739, 0.6415, 0.0648], ["Hf", 0.9128, 0.5229, 0.0403], ["Dy", 0.8566, 0.4784, 0.7352], ["O", 0.5535, 0.7436, 0.5153], ["Hf", 0.4137, 0.2662, 0.6198], ["Hf", 0.7156, 0.8117, 0.594], ["O", 0.5327, 0.1064, 0.6864], ["O", 0.944, 0.4266, 0.2143], ["O", 0.5626, 0.1832, 0.9353], ["O", 0.5159, 0.4112, 0.0932], ["O", 0.5029, 0.8361, 0.7478], ["O", 0.9816, 0.5668, 0.5722], ["O", 0.8282, 0.1518, 0.7106], ["O", 0.0711, 0.8968, 0.9115], ["Dy", 0.1205, 0.3121, 0.1686], ["O", 0.4774, 0.5399, 0.3554], ["O", 0.7649, 0.435, 0.9336], ["Hf", 0.3791, 0.6675, 0.7447], ["Hf", 0.4143, 0.3464, 0.3141], ["Hf", 0.0477, 0.0056, 0.07], ["Dy", 0.6088, 0.5112, 0.5333], ["O", 0.0102, 0.8206, 0.7025], ["Hf", 0.375, 0.6983, 0.4288], ["O", 0.7348, 0.6291, 0.6539], ["O", 0.2805, 0.4556, 0.2003], ["O", 0.3957, 0.9824, 0.9337], ["O", 0.835, 0.144, 0.4596], ["Hf", 0.4464, 0.9435, 0.5857], ["Hf", 0.57, 0.9926, 0.8581], ["O", 0.3309, 0.1001, 0.5594], ["Hf", 0.3708, 0.8359, 0.0731], ["O", 0.6017, 0.3506, 0.7116], ["O", 0.6345, 0.8084, 0.2479], ["Hf", 0.1758, 0.4618, 0.5829], ["Hf", 0.7722, 0.8638, 0.1218], ["Hf", 0.9769, 0.2155, 0.5902], ["O", 0.3043, 0.7265, 0.2508], ["Hf", 0.5926, 0.376, 0.9034], ["O", 0.8109, 0.365, 0.5569], ["O", 0.625, 0.9971, 0.4992], ["O", 0.2714, 0.3321, 0.7189], ["O", 0.1635, 0.1502, 0.015], ["Hf", 0.575, 0.9986, 0.3037], ["Hf", 0.9106, 0.4801, 0.3978], ["O", 0.7339, 0.5311, 0.369], ["O", 0.0572, 0.0697, 0.5005], ["O", 0.1075, 0.8692, 0.3818], ["O", 0.2878, 0.6986, 0.9277], ["O", 0.6394, 0.8941, 0.9978], ["Dy", 0.6225, 0.598, 0.2048], ["O", 0.4061, 0.9146, 0.4005], ["Hf", 0.0972, 0.7122, 0.8651], ["Hf", 0.0448, 0.747, 0.529], ["O", 0.9573, 0.8702, 0.193], ["O", 0.7941, 0.6645, 0.1018], ["O", 0.1995, 0.6242, 0.4646], ["O", 0.0329, 0.3751, 0.9776], ["O", 0.4694, 0.5261, 0.8606], ["O", 0.5257, 0.189, 0.2606], ["O", 0.8736, 0.0043, 0.981], ["Hf", 0.9254, 0.9815, 0.7976], ["O", 0.2868, 0.2063, 0.2503], ["O", 0.8701, 0.8446, 0.4866], ["O", 0.9864, 0.6514, 0.3472], ["O", 0.4431, 0.9762, 0.1708], ["Hf", 0.9271, 0.0027, 0.3615], ["Dy", 0.3962, 0.1611, 0.0664], ["Dy", 0.2278, 0.0493, 0.3829], ["O", 0.0584, 0.1237, 0.7622], ["O", 0.1902, 0.6072, 0.7277], ["O", 0.0386, 0.3681, 0.7099], ["O", 0.0578, 0.3511, 0.4609], ["O", 0.4045, 0.5452, 0.602], ["O", 0.0408, 0.1124, 0.2407], ["O", 0.3087, 0.3495, 0.4734], ["Hf", 0.3603, 0.5189, 0.0352], ["Hf", 0.6934, 0.1897, 0.5783], ["O", 0.7456, 0.9159, 0.7476], ["Hf", 0.1434, 0.2774, 0.8585], ["O", 0.4737, 0.6727, 0.0806], ["Hf", 0.1139, 0.7349, 0.2317], ["O", 0.5492, 0.2992, 0.4816], ["O", 0.2954, 0.3462, 0.9663], ["O", 0.7624, 0.0157, 0.2515], ["O", 0.3126, 0.8002, 0.6004], ["O", 0.1934, 0.894, 0.1248]]}, "run_times": ["r²SCAN and HSE06 on the channel's crystal in our DFT code (8 atoms): 8 s on 16 vCPUs (Intel Xeon).", "melt, quench and vibrations of the glass with PET-MAD, 6 runs (87 atoms): 1,244 to 1,996 s each on 4 vCPUs (AMD EPYC).", "r²SCAN relaxation of the glass in our DFT code, 6 runs (87 atoms): 182 to 443 s each on 16 vCPUs (Intel Xeon).", "levels of the glass in our DFT code, once with HSE06 and twice with dielectric-dependent PBE0, 6 runs (87 atoms): 542 to 656 s each on 16 vCPUs (Intel Xeon).", "melt and quench of the insulator on the channel with PET-MAD, 10 runs (267 atoms): 1,197 to 1,462 s each on 16 vCPUs (AMD EPYC).", "r²SCAN relaxation of the stack in our DFT code, 10 runs (363 atoms): 322 to 644 s each on 16 vCPUs (Intel Xeon)."]}